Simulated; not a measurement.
{"formula": "Sr2AgN", "space_group": "R3m", "property": "electric field gradients and quadrupole couplings", "method": {"name": "r²SCAN+rVV10", "program": "dft", "known_error": "In our tests on 74 crystals, 83 quadrupole couplings of various elements lay typically 10% from the measured ones, and within 25% four times in five, though small ones can be far off."}, "notes": ["The gradients are for atoms at rest. Vzz is the tensor's principal value of largest size. A coupling is the size of eQVzz/h, for the isotope's tabulated quadrupole moment Q (Stone, IAEA, INDC(NDS)-0833, 2021). A site's number counts its element's sites in the structure's order."], "caution": "The crystal's structure or ground state is in some doubt; see the notes after the results.", "values": {"sites": {"Sr1": {"Vzz_1e21_V_per_m2": 1.72, "asymmetry": 0.0, "isotope": "87Sr", "quadrupole_coupling_size_MHz": 12.7, "highest_NQR_line_MHz": 2.12}, "Sr2": {"Vzz_1e21_V_per_m2": 1.62, "asymmetry": 0.0, "isotope": "87Sr", "quadrupole_coupling_size_MHz": 12.0, "highest_NQR_line_MHz": 2.0}, "Ag": {"Vzz_1e21_V_per_m2": 6.56, "asymmetry": 0.0}, "N": {"Vzz_1e21_V_per_m2": 1.28, "asymmetry": 0.0, "Vzz_axis": "along c", "isotope": "14N", "quadrupole_coupling_size_MHz": 0.633, "highest_NQR_line_MHz": 0.475}}}, "structure": {"cell": {"a": 3.831, "c": 22.981}, "sites": [["Sr", "3a", 0, 0, 0], ["Sr", "3a", 0, 0, 0.215], ["Ag", "3a", 0, 0, 0.441], ["N", "3a", 0, 0, 0.6069]], "relaxed_in": "r²SCAN+rVV10", "starting_structure": "a calculated one from the Alexandria database"}, "ground_state": {"method": "r²SCAN+rVV10", "program": "dft", "energy_above_hull_meV_per_atom": 64, "magnetic_order": "none"}, "notes_on_the_results": {"notes": ["By Löwdin's projections, N's p orbital along the axis of Vzz holds 1.37 electrons, and the two across it 1.40 each on average. These counts move charge from anions to cations, so they compare only between sites with like neighbours, and to about 0.03 electron. In our tests an imbalance of under 0.2 electron followed the gradient poorly.", "The remaining notes are on the crystal's structure and ground state.", "Another structure of this formula, one built by analogy in space group Cmcm, lies 50 meV per atom below the crystal.", "In r²SCAN+rVV10, a gap as narrow as this crystal's is often half the real one, or less."]}, "run_times": {"this_property": ["r²SCAN+rVV10 single point with electric field gradients (4 atoms, 400 k-points): 16 s on 4 vCPUs (Intel Xeon).", "r²SCAN+rVV10 single point (4 atoms, 400 k-points): 19 s on 4 vCPUs (Intel Xeon).", "Together these used 2.3 vCPU-minutes."]}}